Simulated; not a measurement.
{"formula": "Na3As", "space_group": "P6_3cm", "property": "effective masses", "method": {"name": "r²SCAN without spin–orbit coupling or phonons, as the bare bands' conductivity masses, averaged over each edge's carriers at 300 K", "program": "The DFT code and BoltzTraP2 26.3.1", "known_error": "In our tests against HSE06 with spin–orbit coupling, r²SCAN's mean masses were 8% off for the electrons of 12 semiconductors and 13% off for the holes of nine, which were mostly too light."}, "notes": ["A carrier's mass is the harmonic mean over directions.", "The distance to the next band is the least at one k-point, among the states within 0.1 eV of the edge.", "Spin–orbit coupling splits a degenerate valence top, and can make the holes' density-of-states mass lighter."], "structure": {"cell": {"a": 8.738, "c": 8.962}, "sites": [["Na", "2a", 0, 0, 0], ["Na", "4b", "1/3", "2/3", 0.0531], ["Na", "6c", 0.3074, 0, 0.2036], ["Na", "6c", 0.3563, 0, 0.866], ["As", "6c", 0.3315, 0, 0.5348]], "relaxed_in": "r²SCAN", "starting_structure": "a calculated one from the Materials Project"}, "values": {"electron_mass_mₑ": 0.11, "electron_density_of_states_mass_mₑ": 0.1, "effective_density_of_conduction_states_at_300_K_per_cm3": 8.2e+17, "conduction_bottom_at": "Γ", "distance_to_the_next_conduction_band_eV": 1.2, "hole_mass_mₑ": 1.8, "hole_masses_by_direction_mₑ": {"in the ab plane": 1.4, "along c": 5.0}, "hole_density_of_states_mass_mₑ": 3.9, "effective_density_of_valence_states_at_300_K_per_cm3": 1.9e+20, "valence_top_at": "Γ", "distance_to_the_next_valence_band_eV": 0.0}, "ground_state": {"method": "r²SCAN", "program": "dft", "energy_above_hull_meV_per_atom": 0, "magnetic_order": "none"}, "notes_on_the_results": {"notes": ["Two bands meet at the valence top, to within 5 meV.", "The remaining notes are on the crystal's structure and ground state.", "At its size, the gap in r²SCAN is typically 20 to 40% too narrow, by our tests, and can be under half the real one."]}, "run_times": {"this_property": ["r²SCAN single point with band energies, 6 runs (24 atoms, 4×4×4 k-mesh): from 12 s (bands at 15 k-points) to 85 s (bands at 320 k-points) on 16 vCPUs (AMD EPYC), summing to 4.7 min.", "BoltzTraP2, band interpolation and Boltzmann transport (24 atoms, 9 bands, 294 irreducible k-points): 9 s on 4 vCPUs (AMD EPYC).", "Together these used 76 vCPU-minutes."]}}